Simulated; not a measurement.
{"formula": "SrPdZn3", "space_group": "Cmcm", "property": "orbital make-up of the electronic states", "method": {"name": "r²SCAN, with Löwdin's projections of the states", "program": "our DFT code", "known_error": "In our tests on 61 crystals, our DFT code and VASP agreed within 0.05 eV on a centre and 1 point on a share nine times in ten, but another choice of orbitals often changes a share by 10 to 60% of itself, and typically moves a centre by 0.1 eV, or by 0.3 for an early metal's d and 0.7 for a metal's p."}, "notes": ["Our DFT code projects the states on free atoms' orbitals, made orthogonal by Löwdin's method, and our own script averages over energy, so counts and shares are approximate.", "A shell's centre is the mean energy of the middle 80% of its filled states, over all its element's atoms, and its marks are the means around their 10% and 90% points. Its count includes its share of the bonds, so a formally empty shell has one too.", "In our tests against measurement (in arXiv:1505.05245 and arXiv:2007.11150), r²SCAN put the d states of Zn and Cd 1.6 to 3.2 eV too high.", "Energies are from the Fermi level, and states are counted down to −12 eV, or −17 for Zn 3d. A shell may have gaps between its marks, so its centre is a mean and needn't be a level. Weight in a distant band can pull a mark far out, and the centre too.", "Densities of states are of both spins, and are converged to about 5%, except beside narrow peaks and in dips. Those at the Fermi level are averaged over about 0.1 eV, so beside a steep edge they take in its tail.", "The empty d shell of Sr is projected on for the shares, and not for the counts.", "The d shell of Sr is wide enough to take in part of the neighbours' states, so its weight at the Fermi level can be too high."], "caution": "Some of these results are doubtful; see the notes after them.", "values": {"filled_shells": {"Pd 4d": {"electrons_per_atom": 9.7, "centre_eV": -3.08, "lower_mark_eV": -4.3, "upper_mark_eV": -2.2}, "Zn 3d": {"electrons_per_atom": 10.0, "centre_eV": -7.43, "lower_mark_eV": -7.8, "upper_mark_eV": -7.0}}, "states_at_the_fermi_level_per_eV_per_atom": 0.42, "mean_states_per_eV_per_atom_in_ranges_from_the_fermi_level": {"−1.5 to 0 eV": 0.36, "−0.3 to 0 eV": 0.38, "0 to 0.3 eV": 0.45, "0 to 1.5 eV": 0.45}, "shares_at_the_fermi_level_percent": {"Sr 4d": 27, "Pd 4d": 7, "Zn 3d": 1, "the rest": 65}, "states_at_the_fermi_level_per_eV_per_atom_of_its_element": {"Sr 4d": 0.57, "Pd 4d": 0.14, "Zn 3d": 0.007}}, "structure": {"cell": {"a": 6.217, "b": 10.445, "c": 6.169}, "sites": [["Sr", "4c", 0, 0.2397, 0.25], ["Pd", "4c", 0, 0.6429, 0.25], ["Zn", "4c", 0, 0.8859, 0.25], ["Zn", "8e", 0.2757, 0, 0]], "relaxed_in": "r²SCAN", "starting_structure": "a calculated one from the Alexandria database"}, "ground_state": {"method": "r²SCAN", "program": "our DFT code", "energy_above_hull_meV_per_atom": 38, "magnetic_order": "none"}, "notes_on_the_results": {"notes": ["Within 1.5 eV of the Fermi level the density of states, per eV and atom and averaged over about 0.1 eV, is highest (0.56) at +0.75 eV. Within 1.5 eV of the Fermi level it is lowest (0.28) at −1.00 eV.", "The rest of the states lies in shells that aren't named, such as most elements' outer s, or in no orbital, as between the atoms. At the Fermi level it is so large that the named shells are a poor description. Most metals' empty p shells aren't projected on, so their neighbours' counts and shares take in part of that weight."]}, "run_times": {"this_property": ["Our DFT code, r²SCAN single point with density of states, 2 runs (10 atoms, 294 k-points, 1,584-point k-mesh for the density of states): 27 to 29 s each on 16 vCPUs (AMD EPYC).", "Of these, the runs added for the analysis of the shells (methods run: r²SCAN) used 7.7 vCPU-minutes.", "Of these, the runs added for the analysis of the Fermi level (methods run: r²SCAN) used 7.2 vCPU-minutes.", "A calculation may also rest on runs that weren't added for it."]}}